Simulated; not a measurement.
{"property": "binding of a point defect to a dislocation", "host": "Si", "host_structure": "diamond-cubic", "dislocation": "90° Shockley partial", "burgers_vector": "1/6⟨112⟩, 2.22 Å long", "line": "⟨110⟩", "glide_plane": "{111}", "form": "glide set, with the double-period reconstruction", "defect": "Cd in place of Si", "series": ["Substitutes for Si, and its vacancy, at the 90° Shockley partial (double period) in Si, by defect", "Cd in place of Si at the dislocations of Si, by dislocation", "Substitutional Cd at the 90° Shockley partial (double period) in diamond-cubic elements, by host"], "definition": "The defect's energy in the perfect crystal less that at its best place found at the core, each over the same cell without it, so that a positive value means attraction. The defect is defined by the atoms added and removed, and may take any shape. The main value has the Fermi level at the middle of each method's own gap, and on each side the charge that HSE06 makes stable there, among those found. The cores' own bands keep their filling.", "cell": "A periodic cell of 576 atoms, 15.4 Å long along the line, has two straight dislocations of opposite sign, joined by a ribbon of intrinsic stacking fault. Each lies 19 Å from the nearest other, and the cell was strained to cancel its mean stress, except along the line. One dislocation takes the defect.", "method": "Plane-wave PAW DFT in our DFT code, at 0 K, with no vibrations or spin–orbit coupling. Every run has a cutoff of 330 eV (the middle of its fade, and below the program's default for many elements) and Gaussian smearing of 0.01 eV. r²SCAN relaxed the structures, at its own lattice. The values in HSE06 and a dielectric-dependent r²SCAN hybrid (8.5% exact exchange, which is 1/ε∞ in r²SCAN) are single points on those. Each supercell's energy follows our DFT code's search for lower electronic states, magnetic ones included. The reference is a perfect supercell of 576 atoms with the same length along the line. Forces are under 0.02 eV/Å, at the k-point (¼, ¼, ¼). Charged cells have Kumagai and Oba's correction, with r²SCAN's static permittivity (a mean of 11.7), and the two cells are aligned by the potential at the atoms farthest from the cores. A charge counts only where our own test finds its carriers bound to the defect, and not spread through the cell or along a core. A carrier that only a hybrid's own relaxation would trap is missed.", "search": "At the core the learned potential PET-MAD made 79 relaxations, from unlike sites and from random leaps. At each charge of the main search another learned potential relaxed 59 starts. DFT relaxed 21 structures: the lowest of those and some sites picked for their strain or bonding, and at other charges its own lowest and some with a bond opened. The perfect crystal was searched likewise, with 8 in DFT.", "known_errors": "This kind of calculation missed its small check against measurements. In Si, r²SCAN binds neutral O 44% and neutral B 90% more strongly than measured, and neutral Au 53% more weakly, though measurements average over sites. A weaker check of sites, mostly against images of nitride alloys, passed with 9 of 10: in eight cases in GaN, AlN and diamond (four from one experiment) r²SCAN puts the solute on the observed side of the core, as its size alone would, and in GaN it picks the dislocation that gathers more Al, but not the one that gathers more Mg. Binding energies in other hosts, and the charge levels, are unchecked. In 15 repeats, a cell with 1.8 times the atoms changed r²SCAN's binding by 0.025 eV (3%) on average, and by up to 0.08 eV (20%) for a charged dopant in GaAs. In 5, a longer line changed it by 0.016 eV (1%) on average. In 29 random cases, two searches from different seeds, one twice as wide and neither with exchanges of atoms, gave main values within 0.05 eV in 25. For a vacancy and an interstitial in SiC they differed by 0.6 and 0.7 eV (19 and 66%). In 6 cases the energy at some charge differed by over 0.1 eV, so the other charges and the levels are less sure. On 67 bindings in 14 semiconductors, r²SCAN in VASP differed by 0.024 eV (2%) on average, and at most by 0.18 eV (43%), for Cu in InP. That leaves out five in which VASP ended in another spin state, and those in which it gave no value. In 58 tests of r²SCAN, PBEsol and RPBE on small cells, these settings gave forces within 0.5% of those at 600 eV with the default cores.", "charge": {"at_the_core": 0, "in_the_perfect_crystal": -1}, "binding_energy_eV": {"r²SCAN": 1.06, "HSE06": 1.11, "dielectric-dependent r²SCAN hybrid": 1.07}, "agreement": "All find attraction. They span 0.05 eV, or 5% of their mean size.", "by_charge": {"+2": {"r²SCAN at the core": "leaves holes in a band", "r²SCAN in the perfect crystal": "4 Si at 2.52–2.56 Å, 0.0 μB, and metastable, as freeing carriers to a band gains 0.17 eV"}, "+1": {"r²SCAN at the core": "not calculated", "r²SCAN in the perfect crystal": "4 Si at 2.55–2.56 Å, 3.0 μB"}, "0": {"r²SCAN at the core": "4 Si at 2.51–2.59 Å, 0.0 μB", "r²SCAN in the perfect crystal": "4 Si at 2.49–2.58 Å, 2.0 μB", "binding_eV": {"r²SCAN": 1.15, "HSE06": 1.21}}, "−1": {"r²SCAN at the core": "4 Si at 2.51–2.58 Å, 1.0 μB", "r²SCAN in the perfect crystal": "4 Si at 2.48–2.59 Å, 1.0 μB", "binding_eV": {"r²SCAN": 0.94, "HSE06": 0.98}}, "−2": {"r²SCAN at the core": "4 Si at 2.52–2.56 Å, 0.0 μB", "r²SCAN in the perfect crystal": "4 Si at 2.47–2.48 Å, 0.0 μB", "binding_eV": {"r²SCAN": 0.94, "HSE06": 0.98}}}, "charge_levels": {"about": "Transitions between the charges that count, in eV above the perfect crystal's valence edge, so with no shallow, hydrogen-like ones. HSE06 has only the charges that r²SCAN makes stable in or near its gap, at the core or in the crystal. The core's are given only within the window in which the clean core stays neutral, as judged by the clean array's bands and by opening a bond to trap two carriers.", "r²SCAN": {"crystal's_gap": 0.77, "in_the_perfect_crystal": {"+1/0": 0.07, "0/−1": 0.3, "−1/−2": 0.63}, "window": [0.07, 0.59], "at_the_core": {"0/−1": 0.51}, "binding_eV_with_the_Fermi_level_at_the_window's_ends": [1.15, 0.94]}, "HSE06": {"crystal's_gap": 1.15, "in_the_perfect_crystal": {"+1/0": 0.2, "0/−1": 0.47, "−1/−2": 0.83}, "window": [0.09, 0.97], "at_the_core": {"0/−1": 0.7, "−1/−2": 0.84}, "binding_eV_with_the_Fermi_level_at_the_window's_ends": [1.1, 0.98]}}, "by_place": {"about": "r²SCAN's binding at each unlike place that it relaxed, with the charge 0 there and in the perfect crystal.", "columns": ["x from the core's middle (Å)", "y", "the clean site's volume (% over the crystal's)", "nearest atoms", "binding (eV)"], "rows": [[0.7, 0.6, 2.3, "4 Si at 2.51–2.59 Å, with 0 μB, for 2 in the crystal", 1.15], [-0.6, 0.5, 2.2, "4 Si at 2.52–2.59 Å, with 0 μB, for 2 in the crystal", 1.11], [0.0, 2.8, 6.6, "4 Si at 2.52–2.62 Å, with 0 μB, for 2 in the crystal", 1.03], [0.6, -0.3, 0.0, "4 Si at 2.51–2.66 Å, with 0 μB, for 2 in the crystal", 0.94], [-0.5, -0.4, 0.8, "4 Si at 2.50–2.64 Å, with 0 μB, for 2 in the crystal", 0.9], [2.1, 3.5, 6.6, "4 Si at 2.53–2.64 Å, with 0 μB, for 2 in the crystal", 0.79], [10.0, 10.0, 0.1, "4 Si at 2.50–2.53 Å, with 0 μB, for 2 in the crystal", 0.03, "between the dislocations"], [-2.2, -3.7, -5.9, "4 Si at 2.44–2.52 Å, with 0 μB, for 2 in the crystal", -0.24]]}, "structures_in_r²SCAN": {"about": "Of the main states. Atoms are given in Å from the guest, with z along the line, and at the core y normal to {111}. The crystal's nearest neighbours are 2.36 Å apart. A Löwdin charge depends on its basis, and suits only a comparison of the two places.", "clean_core": {"period_ang": 7.7, "in_7.70_ang_of_line": {"rings_of_3_4_5_or_7_atoms": {"5": 4, "7": 8}, "atoms_without_their_four_usual_neighbours": {}}, "shortest_and_longest_bonds_ang": {"Si–Si": [2.31, 2.46]}, "least_and_greatest_bond_angle_deg": [94, 134]}, "at_the_core": {"ang_from_the_core's_middle": 0.9, "side": "away from the extra half-plane (stretched)", "clean_site's_Voronoi_volume_percent_over_the_crystal's": 2.3, "clean_site's_neighbours": {"Si": 4}, "electron's_potential_energy_at_the_clean_site_over_the_far_atoms'_eV": -0.11, "nearest_atoms": "4 Si at 2.51–2.59 Å", "ang_off_its_site": 0.15, "host_atoms_that_moved_over_0.3_bonds": 0, "Lowdin_charge_e": 1.27, "moment_added_to_the_cell_muB": 0.0, "atoms": ["Cd 0.00 0.00 0.00", "Si -0.76 2.35 -0.44", "Si -1.19 -1.03 -1.97", "Si 0.05 -1.05 2.29", "Si 2.27 -1.09 -0.59", "Si 1.58 3.01 -0.51", "Si 3.28 -0.14 1.31", "Si -3.39 -1.04 -0.78", "Si -0.56 -3.25 1.59", "Si 2.78 2.21 1.40", "Si -1.91 3.06 1.48", "Si 3.04 -0.16 -2.59", "Si 2.24 -1.09 3.16", "Si -1.38 -0.10 3.81", "Si -0.66 -3.31 -2.31", "Si 0.40 -4.11 -0.39", "Si -0.83 2.20 3.43"]}, "in_the_perfect_crystal": {"nearest_atoms": "4 Si at 2.48–2.59 Å", "ang_off_its_site": 0.07, "host_atoms_that_moved_over_0.3_bonds": 0, "Lowdin_charge_e": 1.28, "moment_added_to_the_cell_muB": 1.0, "guest's_Hirshfeld_moment_muB": 0.14, "charge_correction_eV": 0.06, "atoms": ["Cd 0.00 0.00 0.00", "Si -2.32 -0.88 -0.10", "Si 0.07 2.48 -0.10", "Si 1.26 -0.88 1.95", "Si 1.24 -0.86 -2.11", "Si 0.07 -0.04 3.79", "Si -1.06 3.14 1.84", "Si -3.32 -0.05 1.85", "Si -3.35 -0.04 -1.99", "Si -2.24 -3.20 -0.05", "Si 0.03 -0.01 -3.91", "Si -1.08 3.18 -2.00", "Si 2.28 3.18 -0.06", "Si 1.18 -3.20 1.92", "Si 3.41 -0.04 1.91", "Si 1.15 -3.19 -1.97", "Si 3.40 -0.02 -1.98"]}}, "run_times": ["r²SCAN relaxation of the host alone in the dipole's cell, with a search for lower electronic states, in our DFT code (576 atoms): 339 s on 32 vCPUs (AMD EPYC).", "a search of a defect's sites and shapes, with the learned potential PET-MAD, 2 runs (576 atoms): 211 to 410 s each on 16 vCPUs (AMD EPYC).", "r²SCAN relaxation of the defect in the dipole's cell, with a search for lower electronic states, in our DFT code, 21 runs (576 atoms): 26 to 181 s each on one H100.", "relaxations with a learned potential, and not DFT, 9 runs (576 atoms): 3 to 17 s each on one shared H100.", "HSE06 single point of the defect in the dipole's cell, with a search for lower electronic states, in our DFT code, 3 runs (576 atoms): 46 to 49 s each on one H100.", "HSE06 single point of the host alone in the dipole's cell, with a search for lower electronic states, in our DFT code (576 atoms): 44 s on one H200.", "r²SCAN relaxation of carriers that the clean core traps, in the dipole's cell, with a search for lower electronic states, in our DFT code, 2 runs (576 atoms): 328 to 339 s each on 32 vCPUs (AMD EPYC).", "dielectric-dependent r²SCAN hybrid single point of the defect in the dipole's cell, with a search for lower electronic states, in our DFT code (576 atoms): 62 s on one H100.", "dielectric-dependent r²SCAN hybrid single point of the host alone in the dipole's cell, with a search for lower electronic states, in our DFT code (576 atoms): 54 s on one H200.", "r²SCAN relaxation of the host alone in the perfect supercell, with a search for lower electronic states, in our DFT code (576 atoms): 321 s on 32 vCPUs (AMD EPYC).", "r²SCAN relaxation of the defect in the perfect supercell, with a search for lower electronic states, in our DFT code, 8 runs (576 atoms): 26 to 270 s each on one H100.", "HSE06 single point of the defect in the perfect supercell, with a search for lower electronic states, in our DFT code, 5 runs (576 atoms): 49 to 373 s each on one H100.", "HSE06 single point of the host alone in the perfect supercell, with a search for lower electronic states, in our DFT code (576 atoms): 47 s on one H100.", "dielectric-dependent r²SCAN hybrid single point of the defect in the perfect supercell, with a search for lower electronic states, in our DFT code (576 atoms): 69 s on one H100.", "dielectric-dependent r²SCAN hybrid single point of the host alone in the perfect supercell, with a search for lower electronic states, in our DFT code (576 atoms): 56 s on one H200."]}